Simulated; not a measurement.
{"formula": "Ta2Ni3Si", "space_group": "R-3m", "property": "magnetic ground state among collinear orders", "method": {"name": "r²SCAN", "program": "dft", "known_error": "On metals of V to Ni other than oxides and halides in our tests, it told rightly whether a magnet has a net moment or is an antiferromagnet in 82 of 96, made strong magnets' net moments 14% too large on average, and gave moments to 13 of 22 that have no magnetic order. Its competing phases and elements may have used any of our builds. Put on one zero, their energies agreed within 0.13 meV per atom in nine of ten, but about one magnetic run in fifty ended in another state."}, "notes": ["The moments are spins alone, and a site's is that within a sphere whose radius is about 0.4 of its atom's shortest bond.", "The values with spin–orbit coupling rest on a further run, with no atom moved and the spins started along c. All the others leave it out.", "The polarisation is averaged over about 0.1 eV.", "Moments that are too large can reverse the polarisation's sign, as they do in iron.", "In our tests r²SCAN made most magnetic metals' net moments too large, a few by over half. A weak moment can be several times too large, and even a large one may not be real."], "caution": "Some of these results are doubtful; see the notes after them.", "structure": {"cell": {"a": 4.819, "c": 11.47}, "sites": [["Ta", "6c", 0, 0, 0.3753], ["Ni", "9d", 0.5, 0, 0.5], ["Si", "3a", 0, 0, 0]], "relaxed_in": "r²SCAN", "starting_structure": "a calculated one from the Alexandria database"}, "values": {"magnetic_order": "ferromagnetic", "kind_of_order_is_decided_in_this_method": true, "net_moment_μB_per_formula_unit": 2.76, "magnetisation_T": 0.42, "site_moments_μB": {"Ta": 0.44, "Ni": 0.56}, "spin_polarisation_at_fermi_level_percent": 8, "with_spin_orbit": {"sizes_of_spin_moments_μB": {"Ta": 0.43, "Ni": 0.56}, "net_spin_moment_μB_per_formula_unit": 2.77}, "without_it_on_the_same_k_points": {"sizes_of_spin_moments_μB": {"Ta": 0.44, "Ni": 0.57}, "net_spin_moment_μB_per_formula_unit": 2.8}, "list_of_orders": [{"order": "parallel spins", "energy_meV_per_magnetic_atom": 0}, {"order": "spins opposed in all of the Ni–Ta pairs at 2.77 Å and all of the Ta–Ta pairs at 2.95 Å (0.3 μB on Ta and 0.3 μB on Ni)", "energy_meV_per_magnetic_atom": 27}, {"order": "spins opposed in 2/3 of the Ta–Ta pairs at 2.95 Å (0.2 μB on Ta and 0.1 μB on Ni)", "energy_meV_per_magnetic_atom": 31}]}, "ground_state": {"method": "r²SCAN", "program": "dft", "energy_above_hull_meV_per_atom": 14}, "notes_on_the_results": {"notes": ["By their coarse meshes of k-points, the list's energies can be several meV off.", "This is the lowest state found from 11 collinear starts. The list's distances and energies, per Ta or Ni atom, are from rougher runs with fewer k-points, on the structure relaxed from parallel spins. With the two compared states relaxed and with the full k-points, the best other state lies 27 meV per Ta or Ni atom higher. The list leaves out further states, from +31 up."]}}